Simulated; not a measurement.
{"what": "The least recoil energy that knocks SiO₂(OH)₂ off a surface, as in sputtering and in the ion step of plasma atomic layer etching", "surface": "Si₀.₅Ge₀.₅(100)-(2×1), with one H on each dimer atom, then modified (added O: 16 in the cell, or 13.1 per nm²)", "kick": "It's given to the group SiO₂(OH)₂, led by its Si, with ligands that it shared with its neighbours, along the outward normal. All its atoms get the same velocity, whereas a real collision usually hits one. Of a recoil of the Si alone, only 30% would be the motion of the group as a whole, so its threshold could be quite different.", "series": "Other records change the material, its ending, the modifier, its coverage, the kicked atoms or the angle.", "method": "Born–Oppenheimer molecular dynamics in plane-wave PAW DFT, with r²SCAN in VASP, a cutoff of 400 eV and no dipole correction. It has a shifted 2×2 mesh, Gaussian smearing of 0.08 eV, whose free energy it follows, and the PAW files Ge, H, O and Si.", "search": "The kicked atoms are given one common velocity, and the rest start still, at 0 K. Velocity Verlet moves them on VASP's forces, with no thermostat and a time step that keeps each move under about 0.1 Å. As bonds stretch, the electrons are solved again from spin-polarised starts, and a lower state is taken. A trial near the threshold then goes back to about where that state became the lower. The energy that it still gains is added to the outward motion of the kicked atoms and their ligands. A trial ends once the leading atom has turned back, or has come clear, with whatever it carries, by 2.5 Å more than the covalent radii's sum and at least 4 Å, or by 0.8 Å less once it's over the whole slab and pulled by under 0.2 eV/Å. One that does neither in 1.6 ps or 700 steps, or that nears the slab's next image, counts as not leaving. One that is clear counts as leaving if it has energy to spare. That is its kinetic energy along the normal, less the binding that remains and the numerical drift of the total energy, of which a hot molecule, or one with atoms that weren't kicked, is charged only its rise's share. The binding comes from the slab and the fragment calculated apart, each neutral and as it stands. Kicks are tried until one that takes it off and one that doesn't lie within 6%. That assumes that a stronger kick never does less, which can fail where the atom runs into others or can take them with it. Where that seemed likely, a weaker kick was tried too.", "limits": "This is one site and one direction, and counts only the first flight. What leaves is taken to be neutral, and the electrons stay in their lowest state that was found. Their total spin is free to change, which a real flight may be too quick for, and would then cost more. There are no vibrations, which would spread the threshold, and no spin–orbit coupling, which would lower it for a heavy open-shell atom. It isn't the ion energy at which sputtering begins, since an ion passes on only part of its energy, and that has to be turned outwards.", "check_against_measurements": "Three thresholds in r²SCAN were checked against electron-beam damage. A threshold's largest part is the energy to free an atom, which was checked by 24 elements' cohesive energies, without zero-point or spin–orbit terms. In r²SCAN those are a mean of 0.36 eV (6%) off, and the differences between elements 0.51 eV (25%), of which 94% have the right sign. The three thresholds meet the marks that were set beforehand, and those differences miss theirs, of 20%. Neither check has a surface of this sort, so it's unchecked.", "slab": "Ge₂₈H₂₄O₁₆Si₂₈, over 122 Å². The slab was cut from the bulk crystal, with 7 atomic layers and an H-capped back. The lowest 2 layers and their H are held. Of the surface before its modification: The alloy is one random arrangement, with each layer half Ge and every dimer Si–Ge, whereas Ge gathers at a real face. The modified layer is the lowest, in r²SCAN+rVV10 in our DFT code, of those that learned potentials proposed after 17,257 trial structures. A plasma leaves a layer that is less ordered, and often thicker. Its lattice is r²SCAN+rVV10's, from our DFT code. Its free atoms were relaxed in r²SCAN in VASP, to a largest force of 0.04 eV/Å.", "threshold_in_r²SCAN": {"eV": 12.1, "between_eV": [11.78, 12.43], "found": "as the middle of those two kicks, to within 2.7%", "the_Si_leaves_just_above_it_as": "SiO(OH)₂"}, "the_kicked_atoms": {"about": "In r²SCAN, before the kick. Bonds are judged by distance, up to 1.25 times the covalent radii's sum, but none is counted between a compound's cations, and only one for an H on a non-metal. Bader's charges scatter by about 0.1 e between like atoms, and divide a bond between the host's own atoms unreliably.", "kicked_mass_Da": 94.1, "depth_of_the_Si_under_the_highest_atom_Å": 1.8, "bonds_to_the_rest_Å": {"O–Ge": [1.81], "O–Si": [1.61]}, "bonds_within_the_group_Å": {"Si–O": [1.61, 1.62, 1.62, 1.64], "H–O": [0.96], "O–H": [0.96]}, "Bader_charges_e": {"the_kicked_Si": 3.22, "the_whole_group": -1.42, "mean_of_the_atoms_that_hold_it": {"Ge": 0.89, "Si": 2.58}}, "the_slab's_gap_on_these_k_points_eV": 1.45}, "frozen_removal_energy": {"about": "The energy to take the kicked atoms far away with every atom frozen, theirs and the slab's, as single points on the r²SCAN structure. The slab and the free atoms are each neutral, and each the lowest that a few starting spins led to. The other methods start from r²SCAN's electronic states, and only rVV10 has long-range dispersion. Nothing relaxes, so it's more than a desorption energy.", "eV": {"r²SCAN": 10.28, "r²SCAN+rVV10": 10.53, "PBEsol": 10.24, "RPBE": 9.04, "HSE06": 10.21}, "the_methods": "agree that it costs energy", "spread_eV": 1.49, "spread_%_of_r²SCAN's": 14.5, "moments_in_r²SCAN_μB": {"free SiO₂(OH)₂": 2, "the slab that is left": 0.0}}, "trials_in_r²SCAN": [{"kick_eV": 11.17, "outcome": "the Si turned back", "after_fs": 142, "steps_calculated": 101, "highest_rise_of_the_group's_centre_Å": 2.06, "drift_of_the_total_energy_%_of_the_kick": 2.4}, {"kick_eV": 11.78, "outcome": "the Si turned back", "kicked_atoms_that_the_Si_left_behind": ["O"], "after_fs": 225, "steps_calculated": 159, "highest_rise_of_the_group's_centre_Å": 2.41, "drift_of_the_total_energy_%_of_the_kick": 3.2}, {"kick_eV": 12.43, "outcome": "SiO(OH)₂ leaves", "kicked_atoms_that_the_Si_left_behind": ["O"], "after_fs": 228, "steps_calculated": 166, "highest_rise_of_the_group's_centre_Å": 3.86, "binding_that_remains_eV": 0.07, "spare_eV": 0.1, "drift_of_the_total_energy_%_of_the_kick": 3.1}, {"kick_eV": 13.92, "outcome": "SiO(OH)₂ leaves", "kicked_atoms_that_the_Si_left_behind": ["O"], "after_fs": 128, "steps_calculated": 99, "highest_rise_of_the_group's_centre_Å": 3.13, "kinetic_energy_along_the_normal_eV": 1.34, "binding_that_remains_eV": 0.16, "spare_eV": 1.08, "drift_of_the_total_energy_%_of_the_kick": 1.9}, {"kick_eV": 14.69, "outcome": "SiO(OH)₂ leaves", "kicked_atoms_that_the_Si_left_behind": ["O"], "after_fs": 130, "steps_calculated": 103, "highest_rise_of_the_group's_centre_Å": 3.87, "kinetic_energy_along_the_normal_eV": 1.75, "binding_that_remains_eV": 0.14, "spare_eV": 1.47, "drift_of_the_total_energy_%_of_the_kick": 2.1}], "the_slowest_flight_that_left": {"about": "In r²SCAN, after the kick of 12.43 eV. The rise, the kinetic energy and the pull are along the normal, for the centre of mass of the kicked atoms with any ligands that hung on them, less any that have broken away. Their moment is that within the PAW spheres, which hold only part of it.", "columns": ["fs", "rise_Å", "kinetic_energy_eV", "the_cell's_potential_energy_eV", "pull_back_eV_per_Å", "moment_μB"], "rows": [[11.8, 0.57, 9.52, 2.37, 7.26, 0.0], [23.8, 1.04, 5.94, 4.8, 7.7, 0.0], [40.3, 1.51, 2.55, 6.97, 5.2, 0.0], [65.54, 2.0, 0.99, 8.21, 5.5, 0.0], [112.96, 2.5, 0.45, 9.2, -2.09, 0.0], [164.82, 3.34, 0.3, 9.27, 0.19, 0.0], [184.32, 3.51, 0.28, 9.35, 0.11, 0.0]], "hardest_pull_eV_per_Å": 7.76, "at_a_rise_of_Å": 0.93, "as_SiO(OH)₂_comes_clear": {"angle_from_the_normal_deg": 33, "kinetic_energy_of_its_sideways_motion_eV": 0.11, "kinetic_energy_of_its_rotation_and_vibration_eV": 1.13, "kinetic_energy_of_the_slab_eV": 3.01, "largest_move_of_an_atom_of_the_slab_Å": 2.18}}, "tests_of_the_method": {"The frozen removal energy in r²SCAN on a Γ-centred 3×3 mesh": {"eV": 10.28, "difference_eV": 0.0, "difference_%": 0.0}}, "structure": {"about": "In Å, with atoms counted from 0.", "cell": [[11.067, 0.0, 0.0], [0.0, 11.067, 0.0], [0.0, 0.0, 27.6]], "symbols": ["Si", "Si", "Ge", "Si", "Ge", "Si", "Ge", "Ge", "Ge", "Si", "Ge", "Si", "Si", "Si", "Ge", "Ge", "H", "H", "H", "H", "H", "H", "H", "H", "H", "H", "H", "H", "H", "H", "H", "H", "Si", "Ge", "Ge", "Si", "Ge", "Si", "Si", "Ge", "Si", "Ge", "Si", "Ge", "Si", "Ge", "Ge", "Si", "Ge", "Si", "Si", "Ge", "Si", "Ge", "Ge", "Si", "Si", "Ge", "Ge", "Ge", "Si", "Si", "Si", "Ge", "Si", "H", "O", "H", "O", "O", "O", "H", "H", "O", "O", "O", "O", "O", "O", "Ge", "Si", "Si", "Ge", "Si", "Ge", "Ge", "H", "H", "O", "H", "O", "O", "H", "O", "O", "O"], "positions": [[8.3, 5.533, 2.959], [0.0, 8.3, 2.959], [8.3, 0.0, 2.959], [0.0, 2.767, 2.959], [2.767, 5.533, 2.959], [5.533, 8.3, 2.959], [2.767, 0.0, 2.959], [5.533, 2.767, 2.959], [9.683, 4.15, 4.343], [1.383, 6.917, 4.343], [9.683, 9.683, 4.343], [1.383, 1.383, 4.343], [4.15, 4.15, 4.343], [6.917, 6.917, 4.343], [4.15, 9.683, 4.343], [6.917, 1.383, 4.343], [7.483, 4.721, 2.046], [9.133, 6.326, 2.044], [0.831, 9.102, 2.049], [10.237, 7.505, 2.044], [7.467, 10.225, 2.018], [9.121, 0.841, 2.006], [10.257, 1.954, 2.036], [0.807, 3.582, 2.037], [3.584, 6.371, 2.0], [1.93, 4.685, 2.029], [6.342, 9.119, 2.042], [4.724, 7.488, 2.036], [1.928, 10.234, 2.017], [3.598, 0.842, 2.015], [6.372, 3.599, 2.017], [4.704, 1.916, 2.021], [0.06, 5.529, 5.738], [2.706, 8.32, 5.686], [11.059, 0.012, 5.729], [2.757, 2.778, 5.714], [5.542, 5.517, 5.712], [8.272, 8.295, 5.677], [5.531, 11.091, 5.768], [8.356, 2.725, 5.816], [1.512, 4.222, 7.129], [4.161, 7.015, 7.066], [1.333, 9.655, 7.071], [4.112, 1.41, 7.186], [6.921, 4.135, 7.089], [9.627, 6.892, 7.042], [6.953, 9.691, 7.13], [9.69, 1.259, 7.217], [2.809, 5.668, 8.537], [5.664, 8.201, 8.455], [2.857, 10.785, 8.404], [5.516, 2.946, 8.62], [8.281, 5.456, 8.407], [10.909, 8.389, 8.455], [8.233, 11.135, 8.662], [0.425, 3.134, 8.913], [4.179, 9.376, 9.734], [6.811, 1.525, 10.069], [9.658, 4.222, 9.899], [1.092, 6.891, 9.854], [9.612, 9.71, 9.988], [2.127, 1.453, 10.792], [5.043, 0.74, 11.45], [8.346, 2.834, 11.364], [0.738, 10.399, 12.264], [9.27, 1.938, 12.212], [5.359, 0.707, 13.036], [5.416, -0.195, 13.409], [3.701, 1.659, 11.156], [1.33, 11.921, 12.066], [0.064, 10.263, 13.733], [-0.65, 10.858, 13.977], [0.211, 5.276, 12.503], [-0.211, 1.771, 8.271], [1.91, 9.286, 12.224], [4.808, -0.781, 10.947], [1.463, 2.809, 10.171], [1.955, 0.365, 9.616], [8.412, 8.924, 10.773], [4.68, 4.93, 9.999], [7.967, 7.544, 11.505], [5.918, 7.624, 13.827], [6.647, 6.496, 9.787], [10.583, 5.821, 11.311], [2.719, 8.074, 11.106], [3.78, 5.984, 12.095], [2.793, 5.134, 12.926], [7.578, 3.763, 12.326], [9.358, 6.772, 11.865], [4.2, 9.048, 14.201], [5.077, 9.034, 13.801], [6.373, 7.364, 15.363], [6.598, 6.467, 15.625], [7.202, 7.905, 12.877], [5.084, 6.35, 13.298], [-0.401, 10.24, 11.101]], "held_atoms": [0, 1, 2, 3, 4, 5, 6, 7, 8, 9, 10, 11, 12, 13, 14, 15, 16, 17, 18, 19, 20, 21, 22, 23, 24, 25, 26, 27, 28, 29, 30, 31], "kicked_atoms": [81, 89, 90, 91, 92, 94, 93], "direction_of_the_kick": [0, 0, 1], "moves_of_over_0.2_Å_by_the_end_of_the_trial_at_12.43_eV": {"Ge 33": [0.07, -0.08, 0.17], "Si 40": [-0.12, -0.04, 0.18], "Ge 41": [-0.04, -0.11, 0.29], "Si 42": [0.03, -0.12, 0.18], "Ge 45": [-0.06, 0.02, 0.2], "Ge 46": [-0.14, -0.15, 0.16], "Ge 48": [-0.11, 0.0, 0.35], "Si 49": [-0.14, 0.03, 0.28], "Si 50": [-0.1, 0.03, 0.19], "Ge 51": [-0.13, 0.18, 0.06], "Ge 53": [0.16, -0.15, 0.34], "Si 55": [-0.14, -0.02, 0.2], "Si 56": [-0.1, 0.14, 0.26], "Ge 58": [-0.05, 0.07, 0.2], "Ge 59": [0.14, 0.0, 0.53], "Si 60": [0.04, -0.08, 0.29], "Si 62": [-0.03, 0.25, 0.04], "Si 64": [-0.01, 0.29, 0.25], "O 66": [0.02, 0.44, 0.03], "H 67": [-0.5, 0.75, 0.27], "O 68": [-0.02, 0.24, -0.03], "O 69": [0.1, 0.25, 0.25], "O 70": [0.09, 0.39, 0.29], "H 71": [0.09, 0.37, 0.33], "H 72": [-0.08, -0.2, 0.42], "O 73": [-0.29, 0.02, 0.3], "O 74": [0.01, 0.28, 0.35], "O 75": [-0.23, 0.23, 0.25], "O 76": [-0.11, 0.08, 0.17], "O 77": [-0.07, 0.11, 0.17], "O 78": [0.15, 0.04, 0.47], "Ge 79": [0.0, 0.26, 0.33], "Si 80": [0.0, -0.1, 0.36], "Si 81": [0.37, -0.56, 4.0], "Si 83": [0.05, -0.08, 0.4], "Ge 84": [0.04, 0.21, 0.45], "Ge 85": [0.64, 0.61, 0.47], "H 86": [1.47, 1.09, 1.19], "O 88": [0.11, 0.01, 0.37], "H 89": [4.29, -1.32, 3.98], "O 90": [2.56, -1.41, 4.82], "O 91": [0.35, -1.71, 1.74], "H 92": [-0.61, -1.26, 1.04], "O 93": [-0.51, -0.42, -0.07], "O 94": [-0.2, 1.3, 4.96], "O 95": [0.01, 0.23, 0.18]}}, "run_times": ["r²SCAN relaxation in VASP (96 atoms): 1,753 s on 32 vCPUs (AMD EPYC).", "single point in VASP (r²SCAN), 7 runs (89 to 96 atoms): 96 to 723 s each on 32 vCPUs (AMD EPYC, Intel Xeon).", "single points of a free atom or molecule in VASP, in several spin states (r²SCAN), 4 runs (6 to 7 atoms): 53 to 293 s each on 16 vCPUs (AMD EPYC, Intel Xeon).", "a leg of a r²SCAN trajectory in VASP, 13 runs (96 atoms): 1,922 to 5,003 s each on 32 vCPUs (AMD EPYC, Intel Xeon).", "single points in VASP (r²SCAN, r²SCAN+rVV10, PBEsol, RPBE), 2 runs (89 to 96 atoms): 158 to 419 s each on 32 vCPUs (Intel Xeon).", "single points of a free atom or molecule in VASP, in several spin states (r²SCAN, r²SCAN+rVV10, PBEsol, RPBE) (7 atoms): 709 s on 16 vCPUs (AMD EPYC).", "r²SCAN single point in VASP, with Bader's charges by critic2 (96 atoms): 160 s on 32 vCPUs (Intel Xeon).", "single points in VASP (r²SCAN, HSE06), 2 runs (89 to 96 atoms): 2,006 to 3,751 s each on 32 vCPUs (AMD EPYC).", "single points of a free atom or molecule in VASP, in several spin states (r²SCAN, HSE06) (7 atoms): 624 s on 16 vCPUs (AMD EPYC)."]}